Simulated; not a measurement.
{"formula": "Sc12C5N", "space_group": "C2/m", "property": "electric field gradients and quadrupole couplings", "method": {"name": "r²SCAN", "program": "dft", "known_error": "In our tests on 74 crystals, none a known magnet or with a U, 83 quadrupole couplings lay typically 10% from the measured ones, but small ones can be far off, and in four salts with nearly degenerate d orbitals Fe's Mössbauer splittings were mostly 1.6 to 3 times too large."}, "notes": ["The gradients are for atoms at rest. Vzz is the tensor's principal value of largest size. A coupling is the size of eQVzz/h, for the isotope's tabulated quadrupole moment Q (Stone, IAEA, INDC(NDS)-0833, 2021). A site's number counts its element's sites in the structure's order.", "The gradients are those of the magnetic state, whose order, uneven filling of the orbitals or slight distortion can give a site a gradient or an asymmetry that the structure's symmetry forbids. Where it makes a site's atoms differ, the largest is given. An NQR line leaves out the hyperfine field of that order, which would split it."], "caution": "The crystal's structure or ground state is in some doubt; see the notes after the results.", "values": {"sites": {"Sc1": {"Vzz_1e21_V_per_m2": 1.25, "asymmetry": 0.3, "Vzz_axis": "towards a neighbouring N", "isotope": "45Sc", "quadrupole_coupling_size_MHz": 6.63, "highest_NQR_line_MHz": 1.41}, "Sc2": {"Vzz_1e21_V_per_m2": -0.53, "asymmetry": 0.13, "Vzz_axis": "at 52° to its shortest bond (to C)", "isotope": "45Sc", "quadrupole_coupling_size_MHz": 2.81, "highest_NQR_line_MHz": 0.602}, "Sc3": {"Vzz_1e21_V_per_m2": 1.25, "asymmetry": 0.3, "Vzz_axis": "towards a neighbouring N", "isotope": "45Sc", "quadrupole_coupling_size_MHz": 6.63, "highest_NQR_line_MHz": 1.41}, "Sc4": {"Vzz_1e21_V_per_m2": -0.5, "asymmetry": 0.13, "Vzz_axis": "at 52° to its shortest bond (to C)", "isotope": "45Sc", "quadrupole_coupling_size_MHz": 2.68, "highest_NQR_line_MHz": 0.574}, "C1": {"Vzz_1e21_V_per_m2": 0.81, "asymmetry": 0.03}, "C2": {"Vzz_1e21_V_per_m2": 0.81, "asymmetry": 0.02}, "C3": {"Vzz_1e21_V_per_m2": 0.45, "asymmetry": 0.0}, "N": {"Vzz_1e21_V_per_m2": 0.49, "asymmetry": 0.0, "isotope": "14N", "quadrupole_coupling_size_MHz": 0.24, "highest_NQR_line_MHz": 0.18}}}, "structure": {"cell": {"a": 5.738, "b": 9.938, "c": 11.229, "beta": 99.8}, "sites": [["Sc", "4i", 0.1326, 0, 0.3888], ["Sc", "4i", 0.297, 0, 0.8887], ["Sc", "8j", 0.1281, 0.3348, 0.3888], ["Sc", "8j", 0.2041, 0.1663, 0.1112], ["C", "2a", 0, 0, 0], ["C", "4g", 0, 0.3332, 0], ["C", "4h", 0, 0.1667, 0.5], ["N", "2d", 0, 0.5, 0.5]], "relaxed_in": "r²SCAN", "starting_structure": "a calculated one from the Alexandria database"}, "ground_state": {"method": "r²SCAN", "program": "dft", "energy_above_hull_meV_per_atom": 14, "magnetic_order": "ferrimagnetic"}, "notes_on_the_results": {"notes": ["At C1, C2, C3 and N, a coarser mesh of k-points may change the gradient by up to a quarter, or by 0.04 × 10²¹ V/m² where it is small.", "The remaining notes are on the crystal's structure and ground state.", "DFT often gives a metal weak moments that the real one lacks, so this one's may not be real."]}, "run_times": {"this_property": ["r²SCAN single point with electric field gradients, 2 runs (18 atoms, spin-polarised): 65 s (300 k-points) and 2.0 min (720 k-points) on 16 vCPUs (AMD EPYC)."]}}